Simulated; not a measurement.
{"formula": "Rb2TcI4Cl2", "space_group": "C2/m", "property": "Bader charges", "method": {"name": "r²SCAN+rVV10, with Bader's analysis of the density", "program": "our DFT code", "known_error": "In our tests on over 100 crystals, our DFT code's and VASP's mean charges of an element differed by 0.01 e in the median, and by about 0.3 e at most, in perchlorates, where our DFT code's match a calculation with all the electrons."}, "notes": ["A Bader charge is not an oxidation state: in a salt it's usually smaller, and in an alloy it also counts how the atoms share the space.", "Our own script averages the atoms' charges, and gives any maximum of the density on a bond between two like atoms of a non-metal or metalloid to those atoms.", "The values leave out spin–orbit coupling.", "The remaining notes are on the crystal's structure and ground state.", "Without a U, the gap in r²SCAN+rVV10 of a compound with moments on an open d shell can be several times too narrow.", "r²SCAN+rVV10 can choose the wrong magnetic order, or give one to a crystal that really has none."], "structure": {"cell": {"a": 12.942, "b": 7.867, "c": 8.001, "beta": 128.56}, "sites": [["Rb", "4i", 0.2483, 0, 0.789], ["Tc", "2a", 0, 0, 0], ["I", "8j", 0.0281, 0.2456, 0.2699], ["Cl", "4i", 0.2308, 0, 0.19]], "relaxed_in": "r²SCAN+rVV10", "starting_structure": "a calculated one from the Alexandria database"}, "values": {"mean_charges_e": {"Rb": 0.85, "Tc": 1.28, "I": -0.44, "Cl": -0.6}, "mean_basin_volumes_Å3": {"Rb": 28.7, "Tc": 14.7, "I": 45.8, "Cl": 31.4}}, "ground_state": {"method": "r²SCAN+rVV10", "program": "our DFT code", "energy_above_hull_meV_per_atom": 12, "magnetic_order": "antiferromagnetic"}, "run_times": {"this_property": ["Our DFT code, r²SCAN+rVV10 single point with Bader charges (18 atoms, 64 k-points, spin-polarised): 34 s on 16 vCPUs (AMD EPYC)."]}}